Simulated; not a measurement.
{"formula": "Nb4Mo11B20", "space_group": "Immm", "property": "Bader charges", "method": {"name": "r²SCAN, with Bader's analysis of the density", "program": "our DFT code", "known_error": "In our tests on over 100 crystals, our DFT code's and VASP's mean charges of an element differed by 0.01 e in the median, and by about 0.3 e at most, in perchlorates, where our DFT code's match a calculation with all the electrons."}, "notes": ["Sites are numbered by element in the order of the structure's list, and are given only where an element's atoms differ by 0.05 e or more.", "A Bader charge is not an oxidation state: in a salt it's usually smaller, and in an alloy it also counts how the atoms share the space.", "Our own script averages the atoms' charges, and gives any maximum of the density on a bond between two like atoms of a non-metal or metalloid to those atoms.", "Electrons between the atoms, as in an electride, count as an atom's unless the density has a maximum there."], "structure": {"cell": {"a": 3.089, "b": 3.188, "c": 69.53}, "sites": [["Nb", "4i", 0, 0, 0.1999], ["Nb", "4i", 0, 0, 0.4003], ["Mo", "2a", 0, 0, 0], ["Mo", "4j", 0.5, 0, 0.0365], ["Mo", "4j", 0.5, 0, 0.1627], ["Mo", "4j", 0.5, 0, 0.2371], ["Mo", "4j", 0.5, 0, 0.3631], ["Mo", "4j", 0.5, 0, 0.4375], ["B", "4i", 0, 0, 0.0864], ["B", "4i", 0, 0, 0.1129], ["B", "4i", 0, 0, 0.2869], ["B", "4i", 0, 0, 0.3134], ["B", "4i", 0, 0, 0.4871], ["B", "4j", 0.5, 0, 0.0726], ["B", "4j", 0.5, 0, 0.1266], ["B", "4j", 0.5, 0, 0.2731], ["B", "4j", 0.5, 0, 0.3271], ["B", "4j", 0.5, 0, 0.4732]], "relaxed_in": "r²SCAN", "starting_structure": "a calculated one from the Materials Project"}, "values": {"mean_charges_e": {"Nb": 1.46, "Mo": 0.77, "B": -0.71}, "charges_of_unlike_sites_e": {"Mo1": 1.05, "Mo2": 0.75, "Mo3": 0.73, "Mo4": 0.73, "Mo5": 0.73, "Mo6": 0.74, "B1": -0.75, "B2": -0.74, "B3": -0.74, "B4": -0.74, "B5": -0.61, "B6": -0.72, "B7": -0.72, "B8": -0.72, "B9": -0.72, "B10": -0.67}, "mean_basin_volumes_Å3": {"Nb": 10.8, "Mo": 12.6, "B": 8.0}}, "ground_state": {"method": "r²SCAN", "program": "our DFT code", "energy_above_hull_meV_per_atom": 22, "magnetic_order": "none"}, "run_times": {"this_property": ["Our DFT code, r²SCAN single point with Bader charges (35 atoms, 289 k-points): 99 s on 16 vCPUs (Intel Xeon)."]}}